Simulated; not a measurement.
{"formula": "CrSbS2", "space_group": "R-3m", "property": "electric field gradients and quadrupole couplings", "method": {"name": "r²SCAN", "program": "dft", "known_error": "In our tests on 74 crystals, none a known magnet or with a U, 83 quadrupole couplings lay typically 10% from the measured ones, but small ones can be far off, and in four salts with nearly degenerate d orbitals Fe's Mössbauer splittings were mostly 1.6 to 3 times too large."}, "notes": ["The gradients are for atoms at rest. Vzz is the tensor's principal value of largest size. A coupling is the size of eQVzz/h, for the isotope's tabulated quadrupole moment Q (Stone, IAEA, INDC(NDS)-0833, 2021).", "Spin–orbit coupling is left out, which can move the gradients at and beside Sb. In our tests it moved some heavy elements' by next to nothing, and Bi's in Bi₂Se₃ by over half.", "The gradients are those of the magnetic state, whose order, uneven filling of the orbitals or slight distortion can give a site a gradient or an asymmetry that the structure's symmetry forbids. Where it makes a site's atoms differ, the largest is given. An NQR line leaves out the hyperfine field of that order, which would split it.", "The remaining notes are on the crystal's structure and ground state.", "Without a U, r²SCAN can turn an insulating sulfide or selenide with moments into a metal, as r²SCAN did GaV₄S₈ in our tests, though most such metals had no gap in HSE06 either.", "r²SCAN can give a metal moments that are too large, or that the real one lacks, and can choose the wrong order."], "caution": "Some of these results are doubtful; see the notes after them.", "values": {"sites": {"Cr": {"Vzz_1e21_V_per_m2": 1.14, "asymmetry": 0.0, "isotope": "53Cr", "quadrupole_coupling_size_MHz": 4.12, "highest_NQR_line_MHz": 2.06}, "Sb": {"Vzz_1e21_V_per_m2": 27.2, "asymmetry": 0.0, "Vzz_axis": "along c (towards a neighbouring S)", "isotope": "121Sb", "quadrupole_coupling_size_MHz": 357, "highest_NQR_line_MHz": 107}, "S": {"Vzz_1e21_V_per_m2": 5.04, "asymmetry": 0.0, "isotope": "33S", "quadrupole_coupling_size_MHz": 8.46, "highest_NQR_line_MHz": 4.23}}}, "structure": {"cell": {"a": 3.477, "c": 24.065}, "sites": [["Cr", "3a", 0, 0, 0], ["Sb", "3b", 0, 0, 0.5], ["S", "6c", 0, 0, 0.3871]], "relaxed_in": "r²SCAN", "starting_structure": "a calculated one from the Alexandria database"}, "ground_state": {"method": "r²SCAN", "program": "dft", "energy_above_hull_meV_per_atom": 45, "magnetic_order": "antiferromagnetic"}, "notes_on_the_results": {"notes": ["By Löwdin's projections, Sb's p orbital along the axis of Vzz holds 0.72 electrons, and the two across it 1.04 each on average. These counts move charge from anions to cations, so they compare only between sites with like neighbours, and to about 0.03 electron. In our tests such counts followed large changes of a gradient, but not always those of about 10%.", "At Cr and S, a coarser mesh of k-points may change the gradient by up to a quarter, or by 0.04 × 10²¹ V/m² where it is small."]}, "run_times": {"this_property": ["r²SCAN single point with electric field gradients, 2 runs (8 atoms, spin-polarised): 30 s (1,323 k-points) and 67 s (2,704 k-points) on 16 vCPUs (AMD EPYC).", "r²SCAN single point (8 atoms, 1,600 k-points, spin-polarised): 40 s on 16 vCPUs (AMD EPYC).", "Together these used 37 vCPU-minutes."]}}